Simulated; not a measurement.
{"formula": "Mg3Ru", "space_group": "Pmmn", "property": "optical response and colour of a metal", "method": {"name": "r²SCAN", "program": "dft", "known_error": "In our tests on 21 metals, its reflectance near 633 nm missed the measured one by 4 percentage points in the median, but by 19 to 28 in copper, TiN and AuAl₂, and in an earlier test by 38 in VN."}, "notes": ["The spectrum is that of independent particles, without local fields or spin–orbit coupling. The free electrons' damping isn't calculated, but taken as 0.1 eV. The transitions between bands are smeared by 0.1 eV, and their lifetimes, which would smooth peaks and dips, are left out.", "A reflectance is a flat surface's at normal incidence, and the colour is that of its mirror reflection in daylight. They and ε are means over polarisations. The film is free-standing and has that mean ε, and the sunlight is AM1.5G. The sphere is far smaller than the wavelength, and a value for a range is a mean over photon energy. The dip is the lowest clear local minimum from 390 to 750 nm, and its place is only rough.", "The lowest plasmon is taken as the first energy at which ε₁ rises through zero with an ε₂ under 2, or under 5 if that zero is sharp. The strongest peak of energy loss can lie far higher. Over 8 eV ε₁ often grazes zero, so the plasmon can be many eV wide, and another zero could have counted. Its energy hasn't been tested against measurement."], "structure": {"origin_choice": 2, "cell": {"a": 4.645, "b": 5.686, "c": 5.208}, "sites": [["Mg", "2a", 0.25, 0.25, 0.1313], ["Mg", "4e", 0.25, 0.5008, 0.6614], ["Ru", "2b", 0.25, 0.75, 0.1591]], "relaxed_in": "r²SCAN", "starting_structure": "a calculated one from the Open Quantum Materials Database"}, "values": {"unscreened_plasma_energy_of_free_electrons_eV": 2.91, "least_unscreened_plasma_energy_over_polarisations_eV": 2.62, "polarisation_of_plasmon_and_onset": "along a", "lowest_plasmon_eV": 13.83, "interband_onset_eV": null, "reflectance_percent": {"450 nm": 48, "550 nm": 56, "633 nm": 57, "650 nm": 57}, "permittivity_at_633_nm": {"ε1": -2.2, "ε2": 22}, "dip_in_reflectance": {"wavelength_nm": 440, "reflectance_percent": 48}, "interband_ε2": {"0.5 eV": 71, "0.75 eV": 39, "1 eV": 37, "1.25 eV": 30, "1.5 eV": 26, "2 eV": 21, "3 eV": 17, "5 eV": 4.3}, "plasmonic_quality_−ε1/ε2_at_633_nm": 0.1, "colour_CIELAB": {"L*": 79, "a*": -1, "b*": 6, "C*": 6}, "sunlight_absorbed_by_an_opaque_piece_percent": 42, "daylight_through_a_10_nm_film_percent": 24, "width_of_hyperbolic_range_eV": 0.0, "absorption_of_a_small_sphere_in_water_um2_per_um3": {"400 to 700 nm": 16, "700 to 1350 nm": 4.9}, "mean_interband_ε2_from_800_to_2500_nm": 38}, "ground_state": {"method": "r²SCAN", "program": "dft", "energy_above_hull_meV_per_atom": 86, "magnetic_order": "none"}, "notes_on_the_results": {"notes": ["The free electrons' plasma energy is 2.91 eV (3.1 along a, 3.0 along b and 2.6 along c). The plasmon is given for light polarised along a, where the crystal conducts best. That polarisation's ε₁ first rises through zero at 0.31 eV, but with an ε₂ of 87 that is too damped to count as a plasmon. The lowest zero that is sharp, or has little loss, is the plasmon at 13.83 eV.", "Up to 8 eV, the mean ε₂ of the transitions between bands has local peaks of 73 at 0.5 eV and 18 at 3.1 eV. For light polarised along a, the ε₂ of the transitions between bands is already over 1 at 0.3 eV, the lowest energy that is looked at, so no onset is given. A clear window, in which it stays under 1 just above the plasmon, is looked for only where the plasmon lies under 5 eV.", "At 633 nm, by axis, ε is −5.9 + 19i along a, 1.9 + 24i along b and −2.5 + 21i along c. Depending on the polarisation, it reflects 60% along a, 55% along b and 57% along c, a contrast of 5 points.", "The absorption of a small sphere of it in water has no strong, clear peak between 0.5 and 5 eV, but rises to 122 μm² per μm³ by 5 eV. The sphere's plasmon needs ε₁ near −3.5 and a small ε₂.", "From 0.98 eV to 2.26 eV, ε₁ is negative for one polarisation and positive for another, and that is the widest of several such stretches. But to count as hyperbolic it has to be larger in size than ε₂ in both, and no such range is 0.05 eV wide. Within that stretch it comes nearest at 1.84 eV, where ε is −5.5 + 22i along a, 6.5 + 24i along b and −2.9 + 23i along c."]}, "run_times": {"this_property": ["r²SCAN single point with independent-particle optics (8 atoms, 420 k-points, 210-point k-mesh for the optics, 99 bands, k·p interpolation between the k-points): 58 s on 4 vCPUs (AMD EPYC)."]}}